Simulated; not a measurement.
{"formula": "Cu5Mn2O2(PO4)4", "space_group": "C2", "property": "effective masses", "method": {"name": "r²SCAN+U without spin–orbit coupling or phonons, as the bare bands' conductivity masses, averaged over each edge's carriers at 300 K", "program": "The DFT code and BoltzTraP2 26.3.1"}, "notes": ["A carrier's mass is the harmonic mean over directions.", "The distance to the next band is the least at one k-point, among the states within 0.1 eV of the edge.", "The moments are held in their order, which a real crystal may have lost at 300 K. Another order, even of nearly the same energy, can halve or double a heavy mass.", "Values are capped at 50 mₑ. A heavier mass is only rough, and the interpolation's noise can make it far too light.", "These masses can depend strongly on the U, and with the same U two codes differed by a quarter in one of our tests. Real carriers in such a crystal may hop as small polarons, which are left out.", "The remaining notes are on the crystal's structure and ground state.", "r²SCAN+U can choose the wrong magnetic order, or give one to a crystal that really has none."], "caution": "Some of these results are doubtful; see the notes after them.", "structure": {"cell": {"a": 12.848, "b": 6.713, "c": 8.169, "beta": 111.95}, "sites": [["Cu", "2a", 0, 0, 0], ["Cu", "4c", 0.1232, 0.3192, 0.7588], ["Cu", "4c", 0.1259, 0.8355, 0.7607], ["Mn", "4c", 0.1039, 0.5756, 0.4585], ["P", "4c", 0.1282, 0.0705, 0.4161], ["P", "4c", 0.16, 0.5788, 0.0874], ["O", "4c", 0.0276, 0.0619, 0.2367], ["O", "4c", 0.0613, 0.5766, 0.661], ["O", "4c", 0.1138, 0.2575, 0.5152], ["O", "4c", 0.1169, 0.7767, 0.986], ["O", "4c", 0.1176, 0.3897, 0.981], ["O", "4c", 0.1195, 0.8873, 0.5241], ["O", "4c", 0.1278, 0.5804, 0.2475], ["O", "4c", 0.209, 0.081, 0.8545], ["O", "4c", 0.2371, 0.0709, 0.3822]], "relaxed_in": "r²SCAN+U (U = 1.7 eV on Mn)", "starting_structure": "a guess, made by putting other elements into another crystal's structure, and relaxing or resizing it with learned potentials"}, "values": {"electron_mass_mₑ": 12, "electron_masses_by_direction_mₑ": {"along b": 4.2, "at 2° from a": "over 50", "at 2° from the normal to the ab plane": "over 50"}, "electron_density_of_states_mass_mₑ": 8.2, "effective_density_of_conduction_states_at_300_K_per_cm3": 5.8e+20, "distance_to_the_next_conduction_band_of_its_spin_eV": 0.72, "hole_mass_mₑ": 2.0, "hole_masses_by_direction_mₑ": {"along b": 0.68, "at 22° from the normal to the ab plane": 32, "at 3° from [10−1]": "over 50"}, "hole_density_of_states_mass_mₑ": 6.8, "effective_density_of_valence_states_at_300_K_per_cm3": 4.5e+20, "distance_to_the_next_valence_band_of_its_spin_eV": 0.0}, "ground_state": {"method": "r²SCAN+U", "program": "dft", "energy_above_hull_meV_per_atom": 0, "magnetic_order": "antiferromagnetic"}, "notes_on_the_results": {"notes": ["Electrons: 4.16 mₑ along b, 71 at 2° from a and 610 at 2° from the normal to the ab plane, with a harmonic mean of 11.7. Their density-of-states mass, with all bands and valleys, is 8.16 mₑ. At the edge's own wavevector, the next band of its spin lies 0.88 eV higher. Among the states within 0.1 eV of the edge, that vertical distance falls to about 0.72 eV.", "Holes: 0.68 mₑ along b, 31.6 at 22° from the normal to the ab plane and 290 at 3° from [10−1], with a harmonic mean of 2.00. Their density-of-states mass, with all bands and valleys, is 6.80 mₑ. At the edge's own wavevector, the next band of its spin lies 0.03 eV lower. Among the states within 0.1 eV of the edge, that vertical distance falls to zero.", "The gap of these bands, 0.43 eV, is well under HSE06's, 2.35, but HSE06 can overstate the gaps of such compounds, so either may be the nearer.", "The real crystal may be a metal, without these band edges.", "The magnetic cell is twice as large as the crystal's primitive cell. That folds the bands, so the next band can be the same one, brought from another wavevector.", "The remaining notes are on the crystal's structure and ground state.", "The crystal's relaxation began in space group C2/m with 29 atoms in the primitive cell, and didn't keep that symmetry.", "The crystal has moments on Cu, which has no U, and in our tests on such compounds the gap in r²SCAN+U was typically a third of HSE06's."], "on_the_method": {"known_error": "We have no test on magnets or on bands as narrow as its electrons', whose masses depend strongly on the functional and the U, and whose real carriers often hop as small polarons."}}, "run_times": {"this_property": ["r²SCAN+U single point with band energies, 10 runs (58 atoms, 72 k-points, spin-polarised): from 2.0 min (bands at 1 k-point) to 8.3 min (bands at 160 k-points) on 16 vCPUs (AMD EPYC), summing to 56 min.", "BoltzTraP2, band interpolation and Boltzmann transport (58 atoms, 10 bands, 456 irreducible k-points): 4 s on 4 vCPUs (Intel Xeon).", "Together these used 15 vCPU-hours."]}}